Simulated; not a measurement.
{"formula": "Rb2Cu2NiCl6", "space_group": "P-1", "property": "magnetic ground state among collinear orders", "method": {"name": "r²SCAN+U+rVV10 (U = 2.4 eV on Ni)", "program": "dft", "known_error": "On oxides and halides with a U in our tests, it told rightly whether a magnet has a net moment or is an antiferromagnet in 158 of 184, missed measured ordered moments by 0.3 μB on average, and gave an order to 10 of 11 that really have none. Its competing phases and elements may have used any of our builds. Put on one zero, their energies agreed within 0.13 meV per atom in nine of ten, but about one magnetic run in fifty ended in another state."}, "notes": ["The moments are spins alone, and a site's is that within a sphere whose radius is about 0.4 of its atom's shortest bond.", "A label such as Cl3 counts that element's sites, in the structure's order.", "r²SCAN binds monovalent Cu in halides too weakly against divalent Cu and the metal, by 0.3 to 0.5 eV for each Cu atom in our tests against measurement. So it makes the real CuCl, CuBr and CuI unstable, and halides with less Cu too stable.", "In our tests on five chlorides and bromides, the gap in r²SCAN with a U was up to 1.5 eV too narrow."], "caution": "Some of these results are doubtful; see the notes after them.", "values": {"magnetic_order": "antiferromagnetic", "kind_of_order_is_decided_in_this_method": true, "net_moment_μB_per_formula_unit": 0.0, "site_moments_μB": {"Ni": [1.66, -1.66], "Cl3": [0.04, -0.04], "Cl1": [0.04, -0.04], "Cl2": [0.04, -0.04]}, "list_of_orders": [{"order": "the ground state's order (spins opposed in none of the Ni–Ni pairs at 6.34 Å, all at 6.89 Å, none at 7.06 Å and all at 7.10 Å)", "energy_meV_per_magnetic_atom": -2.0}, {"order": "spins opposed in all of the Ni–Ni pairs at 6.34 Å, all at 6.89 Å, all at 7.06 Å and none at 7.10 Å", "energy_meV_per_magnetic_atom": -1.6}, {"order": "spins opposed in none of the Ni–Ni pairs at 6.34 Å, none at 6.89 Å, all at 7.06 Å and all at 7.10 Å", "energy_meV_per_magnetic_atom": -0.9}, {"order": "spins opposed in all of the Ni–Ni pairs at 6.34 Å, none at 6.89 Å, all at 7.06 Å and all at 7.10 Å", "energy_meV_per_magnetic_atom": -0.7}, {"order": "parallel spins", "energy_meV_per_magnetic_atom": 0}]}, "structure": {"cell": {"a": 6.341, "b": 6.892, "c": 7.055, "alpha": 61.15, "beta": 78.83, "gamma": 86.3}, "sites": [["Rb", "2i", 0.2393, 0.3576, 0.2901], ["Cu", "2i", 0.484, 0.1117, 0.7943], ["Ni", "1a", 0, 0, 0], ["Cl", "2i", 0.1701, 0.8483, 0.315], ["Cl", "2i", 0.2264, 0.3398, 0.8236], ["Cl", "2i", 0.2721, 0.8466, 0.8145]], "relaxed_in": "r²SCAN+U+rVV10 (U = 2.4 eV on Ni)", "starting_structure": "a calculated one from the Alexandria database"}, "ground_state": {"method": "r²SCAN+U+rVV10", "program": "dft", "energy_above_hull_meV_per_atom": 37}, "notes_on_the_results": {"notes": ["By their coarse meshes of k-points, the list's energies can be several meV off.", "The crystal's relaxation began in space group C2/m with 11 atoms in the primitive cell, and didn't keep that symmetry.", "Spins are parallel out to 6.34 Å, and opposed in all of the Ni–Ni pairs at 6.89 Å and in none at 7.06 Å. The spins form alternating (010) layers, 6.0 Å apart. With its spins parallel, the net moment is 2.00 μB per formula unit, which counts the spin outside the spheres too.", "This is the lowest state found from 26 collinear starts. The list's distances and energies, per Ni, are from rougher runs with fewer k-points, on one structure close to the final one. With the two compared states relaxed and with the full k-points, this state lies 2.0 meV per Ni below parallel spins. The list leaves out further states."]}}